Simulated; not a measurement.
{"formula": "Ni20AlB14", "space_group": "Fm-3m", "property": "vacancy", "of": {"defect": "B vacancy", "site": ["B", "32f", 0.1895, 0.1895, 0.1895], "charge": 0}, "method": {"name": "r²SCAN supercell, relaxed in a fixed cell", "program": "dft", "known_error": "In 25 pure metals the vacancy's energy was 0.3 eV from the measured one on average and up to 1.1 eV off; no alloy or metallic compound was checked, and of magnetic compounds only two oxides, whose O vacancies were 0.3 and 0.9 eV too high."}, "notes": ["It is in a supercell of 140 atoms that repeats every 10.6 Å.", "An element's sites are numbered in the order in which the structure lists them."], "values": {"formation_energy_with_its_atom_put_in_its_element_eV": -0.15, "the_same_with_no_atom_moved_eV": 0.21, "element_as": "α-rhombohedral B (space group R-3m)", "change_of_net_moment_muB": 0.0}, "structure": {"cell": {"a": 10.579}, "sites": [["Ni", "32f", 0.3784, 0.3784, 0.3784], ["Ni", "48h", 0, 0.1672, 0.1672], ["Al", "4a", 0, 0, 0], ["B", "24e", 0.2765, 0, 0], ["B", "32f", 0.1895, 0.1895, 0.1895]], "relaxed_in": "r²SCAN", "starting_structure": "a calculated one from the Materials Project"}, "ground_state": {"method": "r²SCAN", "program": "dft", "energy_above_hull_meV_per_atom": 32, "magnetic_order": "none"}, "notes_on_the_results": {"notes": ["Of the sites that DFT relaxed, the cheapest is B2. Since its energy is below zero, the perfect crystal would give up some B to the element.", "Relaxing moves the nearest atoms: 3 B by 0.19 Å inwards; 3 Ni by 0.02 Å inwards.", "A learned potential (PET-OMat) gave DFT its first guess. It also pushed the atoms around this vacancy to look for other minima, and the lowest that it reached in that way led DFT to the same energy as another starting structure. A further site was relaxed only with that potential, which puts B1 higher, though it can misrank them."]}, "run_times": {"this_property": ["Choice of a supercell: 2 s on 16 vCPUs (Intel Xeon).", "The learned potential PET-OMat, relaxations of a supercell with a vacancy (139 atoms, 2 defect positions): 49 s on 16 vCPUs (AMD EPYC).", "r²SCAN relaxation in a fixed cell, 3 runs (3×3×3 k-mesh): from 1.8 min (140 atoms, 4 steps) to 7.5 min (139 atoms, 8 steps) on 16 vCPUs (Intel Xeon), summing to 12 min.", "r²SCAN single point, 6 runs (139 atoms): from 99 s (3×3×3 k-mesh) to 7.0 min (3×3×3 k-mesh, spin-polarised) on 16 vCPUs, summing to 28 min.", "r²SCAN single point, 2 runs (35 atoms): 11 s (108 k-points) and 36 s (8×8×8 k-mesh) on 4 vCPUs (Intel Xeon 6975P-C).", "Together these used 11 vCPU-hours.", "Its runs, timed or not, include those on the perfect crystal, but not any shared ones behind its element's energy."]}}